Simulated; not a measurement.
{"formula": "Nb9Pt4Ge", "space_group": "I4/mcm", "property": "relaxed structure and formation energy", "method": {"name": "r²SCAN", "program": "dft", "known_error": "On alloys and other crystals with few anions or none in our tests, it missed measured formation enthalpies by 0.05 eV per atom and volumes by 1.5% on average. Its competing phases and elements may have used any of our builds. Put on one zero, their energies agreed within 0.13 meV per atom in nine of ten, but about one magnetic run in fifty ended in another state."}, "notes": ["A learned potential took the relaxation's first steps, and DFT finished it. No distortion of lower symmetry was looked for, except any that an order of spins or orbitals brings, so the crystal may be unstable against one.", "The values with spin–orbit coupling rest on a further run, with no atom moved. All the others leave it out.", "The hull is built from a list of measured and predicted phases of these elements, in the same method. Most of those were relaxed by a learned potential and then loosely by DFT, which in a few left the potential's cell as it was.", "In our tests the cohesive energies of 22 transition metals missed by 0.4 eV per atom on average, and a compound carries its elements' errors in proportion.", "The states at the Fermi level are averaged over about 0.1 eV.", "A label such as Nb1 counts that element's sites, in the structure's order.", "The formation energy is relative to bcc Nb, fcc Pt and diamond Ge.", "Our list of phases has no other structure of this formula, so none was compared."], "values": {"formation_energy_eV_per_atom": -0.542, "energy_above_hull_meV_per_atom": 18, "cohesive_energy_eV_per_atom": 6.58, "band_gap_eV": 0.0, "states_at_fermi_level_per_eV_per_atom": 0.79, "unenhanced_sommerfeld_coefficient_mJ_per_K2_per_mol_of_atoms": 1.86, "density_g_per_cm3": 11.82, "volume_Å3_per_atom": 16.95, "magnetic_order": "none", "formation_energy_with_spin_orbit_eV_per_atom": -0.546, "band_gap_with_spin_orbit_eV": 0.0, "states_at_fermi_level_with_spin_orbit_per_eV_per_atom": 0.77, "dimensions_of_bonding": 3, "is_polar": false, "nearest_neighbours_Å": {"Ge–Ge": 2.61, "Nb–Nb": 2.61, "Pt–Pt": 2.61}, "neighbours": {"Nb1": "10 Nb (2 at 2.61 and 8 at 3.24 Å) and 4 Pt at 2.74 Å", "Nb2": "9 Nb (2 at 2.67 to 2.68 and 7 at 3.10 to 3.24 Å) and 5 Pt (2 at 2.83, 1 at 2.85 and 2 at 2.94 Å)", "Nb3": "10 Nb (1 at 2.68 and 9 at 3.02 to 3.44 Å), 2 Ge at 2.76 Å and 3 Pt (2 at 2.89 and 1 at 2.94 Å)", "Pt1": "4 Pt (2 at 2.61 and 2 at 2.70 Å) and 8 Nb (4 at 2.83 and 4 at 2.89 Å) [icosahedron]", "Pt2": "2 Pt at 2.70 Å and 10 Nb (2 at 2.74, 2 at 2.85 and 6 at 2.94 Å) [icosahedron]", "Ge": "2 Ge at 2.61 Å and 8 Nb at 2.76 Å"}, "lowest_mixture_of_other_formulas": [{"formula": "Nb3Pt", "space_group": "Pm-3n", "share_of_atoms": 0.476, "formation_energy_eV_per_atom": -0.457, "structure_is_from": "the Materials Project"}, {"formula": "NbPt", "space_group": "P4/mmm", "share_of_atoms": 0.333, "formation_energy_eV_per_atom": -0.71, "structure_is_by_analogy": true}, {"formula": "Nb5Ge3", "space_group": "I4/mcm", "share_of_atoms": 0.191, "formation_energy_eV_per_atom": -0.555, "structure_is_from": "Alexandria"}], "energy_above_that_mixture_meV_per_atom": 18}, "structure": {"cell": {"a": 13.489, "c": 5.218}, "sites": [["Nb", "4b", 0, 0.5, 0.25], ["Nb", "16k", 0.0686, 0.2914, 0], ["Nb", "16k", 0.081, 0.8392, 0], ["Pt", "8e", 0.25, 0.25, 0.25], ["Pt", "8h", 0.1261, 0.6261, 0], ["Ge", "4a", 0, 0, 0.25]], "relaxed_in": "r²SCAN", "before_relaxation": {"source": "a guess, made by putting other elements into another crystal's structure, and relaxing or resizing it with learned potentials", "space_group": "I4/mcm", "cell": {"a": 13.497, "c": 5.227}, "sites": [["Nb", "4b", 0, 0.5, 0.25], ["Nb", "16k", 0.0683, 0.2904, 0], ["Nb", "16k", 0.082, 0.8394, 0], ["Pt", "8e", 0.25, 0.25, 0.25], ["Pt", "8h", 0.1251, 0.6251, 0], ["Ge", "4a", 0, 0, 0.25]]}}, "notes_on_the_results": {"notes": ["The relaxed crystal is itself among the listed phases, one built by analogy with a form of Nb₉Ni₄Ge.", "No lower state came from starting with parallel or opposed spins."]}, "run_times": {"relaxation_and_ground_state": ["The learned potential PET-MAD, first guess at the structure, which DFT may not use (28 atoms): 10 s on 4 vCPUs (AMD EPYC).", "r²SCAN single point, 3 runs (28 atoms): from 32 s (80 k-points, light settings) to 57 s (24 k-points, spin-polarised) on 4 vCPUs (Intel Xeon), summing to 2.1 min.", "r²SCAN single point, 10 runs: from 21 s (28 atoms, 81 k-points, spin-polarised, light settings) to 41 s (56 atoms, 40 k-points, spin-polarised, light settings) on 16 vCPUs (Intel Xeon), summing to 4.7 min.", "r²SCAN relaxation (28 atoms, 81 k-points, 5 steps): 22 s on 16 vCPUs (Intel Xeon).", "r²SCAN single point with band energies (28 atoms, 96 k-points, bands at 82 k-points): 50 s on 16 vCPUs (Intel Xeon).", "r²SCAN single point with density of states (28 atoms, 81 k-points, 648-point k-mesh for the density of states): 36 s on 16 vCPUs (Intel Xeon).", "r²SCAN+SOC single point with density of states (28 atoms, 81 k-points, 648-point k-mesh for the density of states): 3.2 min on 16 vCPUs (Intel Xeon).", "Together these used 2.7 vCPU-hours."]}}